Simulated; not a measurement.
{"formula": "YCu", "space_group": "Pm-3m", "property": "relaxed structure and ground state", "method": {"name": "PBEsol", "program": "dft", "in_general": "The crystal is relaxed with density functional theory in a plane-wave PAW code, using PBEsol, a GGA functional, with spin. DFT starts from a learned potential's guess (PET-MAD or PET-OMat) where that lies near the starting structure, and from the starting structure too where the guess goes far. A few collinear magnetic orders are tried wherever a moment survives, and the relaxation keeps the starting symmetry unless such an order lowers it. All this is at 0 K, for perfectly ordered crystals, without zero-point energy, spin–orbit coupling, a Hubbard U or long-range dispersion forces."}, "structure": {"cell": {"a": 3.425}, "sites": [["Y", "1a", 0, 0, 0], ["Cu", "1b", 0.5, 0.5, 0.5]], "relaxed_in": "PBEsol", "starting_structure": "a calculated one from the Materials Project", "before_relaxation": {"space_group": "Pm-3m", "cell": {"a": 3.458}, "sites": [["Y", "1a", 0, 0, 0], ["Cu", "1b", 0.5, 0.5, 0.5]]}}, "values": {"volume_Å3_per_atom": 20.08, "density_g_per_cm3": 6.3, "formation_energy_eV_per_atom": -0.224, "band_gap_eV": 0.0, "magnetic_order": "none"}, "notes_on_the_results": {"notes": ["Relaxed YCu: space group Pm-3m, 2 atoms in the primitive cell, 20.08 Å³ per atom, 6.30 g/cm³", "Neighbours: Y has 8 Cu at 2.97 Å and 6 Y at 3.42 Å. Cu has 8 Y at 2.97 Å and 6 Cu at 3.42 Å.", "Formation energy: −0.224 eV per atom, from hcp Y (space group P6_3/mmc) and fcc Cu (space group Fm-3m).", "Magnetism: no moments. No lower state came from starting with parallel or opposed spins.", "Band gap (PBEsol): none, so it is a metal. The density of states at the Fermi level, averaged over about 0.1 eV, is 0.56 per eV per atom."]}, "run_times": {"this_calculation": ["PBEsol single point, 10 runs: from 3 s (2 atoms, 12×12×12 k-mesh, light settings) to 7 s (4 atoms, 686 k-points, spin-polarised, light settings) on 4 vCPUs (AMD EPYC), summing to 46 s.", "PBEsol relaxation, 2 runs (2 atoms): 8 s (2,000 k-points, 5 steps) and 10 s (5,324 k-points, 4 steps) on 4 vCPUs (AMD EPYC).", "PBEsol single point with band energies (2 atoms, 1,024 k-points, bands at 190 k-points): 6 s on 4 vCPUs (AMD EPYC).", "Together these used 4.7 vCPU-minutes."]}}